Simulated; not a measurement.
{"material": "amorphous La₂Si₂O₇", "defect": "B in place of Si", "method": "These results are calculated by density functional theory, in the hybrid HSE06 unless a key names another functional. The film is modelled by 6 periodic cells, with no surface, which were chosen from 8 for a low energy, a wide gap and few dangling bonds. First the learned potential PET-MAD-S 1.6 quenched them from the melt at about 70 K/ps, with springs to keep hot anions from pairing. r²SCAN then aged each by keeping whichever of over 100 local disturbances lowered it, and r²SCAN+rVV10 relaxed it to zero stress. Plain r²SCAN then relaxed its atoms once more. Each site is a random Si atom of a cell. The film only relaxes about the defect, and isn't melted or annealed with it, so an impurity that was there during growth may be bonded otherwise. Our plane-wave PAW DFT code relaxed each charge at fixed volume and spin, first in r²SCAN (500 eV) from distorted starts and from the neighbouring charges' structures, and then in HSE06 (450 eV) from the best of those, at Γ. Spin–orbit coupling and zero-point motion are left out. Charged cells have Kumagai and Oba's correction, and vertical levels that of Gake et al., both in our own code, with the film's dielectric constants from perturbation theory in r²SCAN, at Γ in one to three of its cells.", "known_error": "In our tests, mostly on vacancies, H and main-group guests in oxides and nitrides, a site's thermodynamic level in HSE06 moved by 0.05 eV in VASP at the same structures (root mean square), by 0.2 in a cell four times as large, and by 0.2 with 60% more starts, which moved a mean of six sites by 0.1. Most hardly moved, and a few by 1 eV or more. Those starts moved HSE06's vertical levels by 0.4 eV, and formation energies in both HSE06 and r²SCAN by 0.2, apart from two sites in Si₃N₄. Where we compared them, HSE06's gaps of such cells lay from about 1.5 eV under measured ones (SiO₂ and AlN) to about 1 over (Nb₂O₅), so whether a level near an edge is in a real film's gap isn't settled.", "check_against_measurements": "In HSE06, eleven vertical levels in amorphous oxides were 0.9 eV from measured absorption, photoemission and detrapping energies (root mean square), which misses our bar of 0.6, though an absorption also has the attraction that these leave out. The error in a change was 1.2 eV, against 2.1 for predicting none. HSE06's thermodynamic levels in two silicate glasses failed against redox potentials in melts: under 80% of pairs were in order, and changes were worse than predicting none. A melt compensates each charge and these cells don't, and the errors follow the defect's charge, by about 1 eV for each unit.", "definitions": "A level is the Fermi level at which two relaxed charges are equal in energy, whatever barrier lies between them. A vertical level keeps the atoms of its first charge, and has no attraction between electron and hole. Each method's edges are its own highest filled and lowest empty levels of the same cell with nothing added. They can be tail states, and they and the film's own traps can lie on the miscoordinated atoms that a fast quench leaves. U is the level at which a charge gains an electron less that at which it loses one. It is given only at sites where every carrier is on or beside the defect, and the spin on the B changes in both steps with no bond between anions made or broken, so its mean needn't be the difference of the mean levels. A carrier counts as spread if under about half of it lies in a sphere of 15 atoms' volume. So small a cell can't hold a shallow, hydrogen-like state. A state with no unpaired electron is spin-restricted. Each method has its own state of each charge, which is the lowest that it found, except that one with a spread carrier has to be 0.7 eV lower to count, and one with a carrier trapped elsewhere 0.5 eV. Charges that weren't tried can be lower, as the film itself can trap further carriers. A bond is any contact within 0.45 Å of the covalent radii's sum that no third atom bridges at over 80°. Formation energies have the Fermi level at the method's own valence edge, and exchange atoms with α-rhombohedral B and Si. They leave out what the glass itself gained, where undoing the defect shows a gain. If the B held all the change, its formal valence would be the charge plus 4. An atom's spin or share is that in its Voronoi cell.", "charges_tried": ["0", "−1"], "site": "3 of 6", "place_angstrom": [9.76, 8.39, 5.94], "bonds_of_the_Si_that_was_there_in_r2scan": "O at 1.60, O at 1.62, O at 1.62, O at 1.63 Å", "the_host_cells_atoms_by_number_of_bonds_in_r2scan": {"La": {"6": 5, "7": 5, "8": 8, "9": 2}, "O": {"2": 6, "3": 41, "4": 23}, "Si": {"4": 20}}, "structure_before_relaxing_made_from_the_r2scan_host": {"lattice_angstrom": [[11.81, 0.289, 0.08], [0.31, 12.136, 0.123], [0.08, 0.119, 11.095]], "positions_angstrom": {"La1": [2.9, 0.61, 9.01], "La2": [9.07, 11.28, 7.89], "La3": [2.31, 6.81, 6.13], "La4": [4.66, 9.2, 4.37], "La5": [11.25, 7.56, 8.66], "La6": [0.6, 5.82, 1.47], "La7": [6.81, 10.69, 10.8], "La8": [9.57, 10.45, 2.65], "La9": [7.9, 5.48, 3.85], "La10": [0.97, 10.53, 6.26], "La11": [8.56, 6.99, 11.6], "La12": [9.14, 1.71, 4.58], "La13": [5.06, 5.18, 8.79], "La14": [9.19, 1.2, 11.03], "La15": [0.87, 11.96, 1.95], "La16": [0.75, 3.51, 7.18], "La17": [2.43, 9.13, 9.3], "La18": [5.68, 0.38, 2.59], "La19": [8.43, 3.97, 7.58], "La20": [3.41, 3.12, 1.04], "O21": [3.61, 7.03, 4.22], "O22": [7.1, 0.71, 9.63], "O23": [8.94, 7.86, 9.38], "O24": [3.94, 8.6, 0.26], "O25": [1.64, 11.87, 4.22], "O26": [6.65, 7.6, 4.76], "O27": [5.0, 1.09, 6.69], "O28": [6.82, 0.6, 4.6], "O29": [8.92, 9.14, 4.76], "O30": [3.34, 6.92, 8.65], "O31": [2.51, 10.79, 0.04], "O32": [4.67, 9.29, 6.69], "O33": [6.91, 8.97, 8.21], "O34": [2.03, 9.01, 4.79], "O35": [6.86, 9.89, 3.4], "O36": [3.17, 5.23, 2.19], "O37": [11.98, 10.16, 3.12], "O38": [2.94, 4.69, 10.07], "O39": [4.77, 1.83, 10.42], "O40": [10.56, 5.8, 10.9], "O41": [9.24, 3.58, 9.91], "O42": [4.37, 11.6, 4.32], "O43": [10.91, 11.25, 0.69], "O44": [5.34, 5.19, 3.84], "O45": [10.7, 5.78, 3.21], "O46": [1.29, 7.5, 2.7], "O47": [10.44, 9.49, 6.88], "O48": [10.03, 0.85, 8.82], "O49": [5.5, 2.84, 2.14], "O50": [9.65, 4.89, 5.37], "O51": [5.05, 7.22, 2.17], "O52": [1.03, 3.55, 1.19], "O53": [6.73, 11.1, 6.85], "O54": [10.39, 2.67, 6.82], "O55": [5.1, 10.7, 8.98], "O56": [7.32, 4.92, 1.54], "O57": [7.09, 2.51, 0.25], "O58": [8.72, 7.52, 6.82], "O59": [2.34, 10.97, 8.01], "O60": [1.3, 5.56, 8.09], "O61": [6.45, 3.23, 8.85], "O62": [10.83, 12.27, 6.54], "O63": [1.3, 6.91, 10.31], "O64": [0.58, 4.98, 5.29], "O65": [9.18, 10.7, 10.1], "O66": [11.88, 3.7, 9.9], "O67": [11.14, 1.9, 0.81], "O68": [4.91, 10.83, 1.3], "O69": [2.7, 1.45, 5.34], "O70": [0.65, 1.19, 7.76], "O71": [4.4, 5.44, 6.44], "O72": [7.17, 6.17, 8.38], "O73": [11.66, 9.65, 9.78], "O74": [9.96, 8.83, 0.77], "O75": [7.87, 11.76, 1.43], "O76": [10.86, 7.32, 5.41], "O77": [6.65, 8.42, 11.42], "O78": [1.23, 8.38, 7.42], "O79": [2.95, 1.18, 2.58], "O80": [3.14, 2.72, 7.54], "O81": [4.57, 3.16, 5.2], "O82": [2.78, 9.71, 2.43], "O83": [7.78, 1.22, 6.79], "O84": [5.24, 6.3, 10.8], "O85": [10.06, 0.36, 3.17], "O86": [8.05, 2.83, 2.81], "O87": [6.83, 4.41, 5.77], "O88": [8.32, 7.65, 2.77], "O89": [1.84, 1.67, 10.84], "O90": [10.46, 5.19, 8.32], "Si91": [5.71, 10.0, 7.66], "Si92": [2.77, 0.45, 4.03], "Si93": [7.58, 8.55, 3.9], "Si94": [3.86, 2.16, 6.22], "Si95": [6.98, 3.34, 1.68], "Si96": [10.54, 10.11, 10.84], "Si97": [2.23, 5.96, 9.38], "Si98": [3.55, 10.04, 1.01], "Si99": [6.31, 2.08, 9.98], "Si100": [10.89, 1.29, 7.54], "Si101": [7.85, 7.6, 8.21], "Si102": [5.18, 7.51, 0.56], "Si103": [0.5, 2.51, 0.08], "Si104": [10.47, 4.58, 9.84], "Si105": [1.49, 8.96, 3.25], "Si106": [4.2, 6.11, 3.05], "Si107": [10.94, 5.74, 4.8], "Si108": [5.27, 4.61, 5.38], "Si109": [6.45, 0.54, 6.17], "B110": [9.76, 8.39, 5.94]}}, "gap_in_hse06_ev": 5.94, "gap_in_r2scan_ev": 4.68, "levels": [{"charges": "0/−1", "above_valence_edge_in_hse06_ev": 1.2, "below_conduction_edge_in_hse06_ev": 4.74, "above_valence_edge_in_r2scan_ev": 0.47, "notes_on_hse06": ["Here a carrier lies mainly on the film's atoms beyond the defect's first neighbours at charge 0, in a trap that the film has anyway or that the defect made."]}], "states_in_hse06": [{"charge": "0", "unpaired_electrons": 1, "carriers": "some trapped elsewhere in the film", "lowest_of_the_charges_tried_at_fermi_levels": "below 1.20 eV", "formation_energy_in_r2scan_ev": 3.07, "bonds_of_the_added_B": "O at 1.46, O at 1.46, O at 1.47, O at 1.50 Å", "atoms_with_most_spin": [{"atom": "O59", "spin": 0.87, "from_the_added_atom_angstrom": 5.5, "bonds": "La at 2.46, La at 2.53, La at 2.53 Å"}, {"atom": "O70", "spin": 0.1, "from_the_added_atom_angstrom": 6.3, "bonds": "Si at 1.62, La at 2.46, La at 2.64 Å"}], "other_minima": [{"uncorrected_energy_over_this_in_hse06_ev": 0.46, "unpaired_electrons": 1}, {"uncorrected_energy_over_this_in_hse06_ev": 0.5, "unpaired_electrons": 1, "carriers": "on or beside the defect"}], "unpaired_electrons_tried_in_either_method": [1], "starts": {"HSE06": 3, "r²SCAN": 10}, "largest_force_ev_per_angstrom": 0.018, "relaxed_positions_of_atoms_that_moved_over_0.15_angstrom": {"La5": [11.09, 7.58, 8.34], "La6": [0.44, 5.8, 1.47], "La10": [0.73, 10.3, 5.92], "La11": [8.4, 7.02, 11.58], "La13": [5.09, 5.34, 8.84], "La17": [2.16, 9.09, 9.38], "O29": [9.05, 9.01, 4.8], "O31": [2.49, 10.83, -0.11], "O34": [2.07, 8.9, 4.64], "O40": [10.39, 5.67, 11.07], "O45": [10.74, 5.9, 3.37], "O46": [1.4, 7.58, 2.34], "O47": [10.39, 9.49, 6.72], "O55": [5.02, 10.8, 8.89], "O58": [8.8, 7.72, 6.83], "O59": [2.19, 11.1, 7.83], "O64": [0.56, 5.09, 5.45], "O68": [4.87, 10.93, 1.19], "O72": [7.19, 6.22, 8.23], "O73": [11.53, 9.58, 9.72], "O76": [10.8, 7.42, 5.63], "O77": [6.62, 8.63, 11.58], "O81": [4.46, 3.27, 5.21], "O82": [2.71, 9.86, 2.32], "O84": [5.46, 6.49, 10.78], "Si93": [7.67, 8.49, 4.01], "Si107": [10.91, 5.88, 4.98]}}, {"charge": "−1", "unpaired_electrons": 0, "lowest_of_the_charges_tried_at_fermi_levels": "above 1.20 eV", "formation_energy_in_r2scan_ev": 3.54, "correction_included_in_hse06_ev": 0.17, "bonds_of_the_added_B": "O at 1.45, O at 1.47, O at 1.48, O at 1.49 Å", "other_minima": [{"uncorrected_energy_over_this_in_hse06_ev": 0.34, "unpaired_electrons": 0}], "unpaired_electrons_tried_in_either_method": [0], "starts": {"HSE06": 2, "r²SCAN": 8}, "largest_force_ev_per_angstrom": 0.015, "relaxed_positions_of_atoms_that_moved_over_0.15_angstrom": {"La2": [9.15, 11.16, 7.75], "La5": [11.13, 7.58, 8.37], "La13": [5.1, 5.35, 8.82], "La17": [2.23, 9.11, 9.4], "O29": [9.08, 9.07, 4.85], "O35": [6.99, 9.85, 3.54], "O40": [10.4, 5.66, 11.07], "O45": [10.72, 5.88, 3.35], "O46": [1.38, 7.5, 2.5], "O50": [9.63, 5.01, 5.5], "O58": [8.88, 7.76, 6.86], "O61": [6.43, 3.36, 8.94], "O64": [0.54, 5.1, 5.42], "O72": [7.2, 6.22, 8.16], "O73": [11.53, 9.57, 9.73], "O76": [10.83, 7.45, 5.59], "O77": [6.66, 8.62, 11.59], "O81": [4.42, 3.25, 5.2], "O84": [5.5, 6.48, 10.77], "Si93": [7.72, 8.51, 4.05], "Si107": [10.9, 5.91, 4.95]}}]}